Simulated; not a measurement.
{"material": "amorphous SiO₂/largely crystalline HfO₂ with an oxide layer of 75% Sr and 25% Y", "family": "dipole layers between amorphous silica and largely crystalline hafnia", "design": {"dopant": "Y", "codopant": "Sr", "share": 75}, "added_cations_1e14_per_cm2": {"Sr": 5.44, "Y": 1.81}, "method": "Learned potentials made this structure. NEP89 quenched the two films, and PET-MAD relaxed them, and then, with every mass set to 25 u, melted the middle of the stack at 5000 K, held it at 3200 K for 4.5 ps, cooled it to 1400 K in 9 ps and then to 100 K, and relaxed it. r²SCAN at 500 eV (PAW, Γ point, dipole correction) then relaxed it for up to 12 steps, towards 0.12 eV/Å. Atoms tagged 0 stayed where the potentials put them, and those tagged 2 moved as one body. The undoped stacks' and crystalline oxides' values were calculated beforehand in the DFT code, with the same PAW files. A threshold shift is the vacuum step of a blank, which is the same stack with a layer of HfO₂, less this stack's.", "check_against_measurements": "This method missed its check: for six elements, differences between mean shifts were 0.32 V off, where 0.25 was allowed and predicting no change gives 0.44. That supports a large change's direction, and not its size. The other quantities are unchecked. Measured with Sr alone, in other stacks: the most negative of five caps of unknown dose (Kirsch et al., Applied Physics Letters, 2008), whose shifts were 0.25 to 0.6 V in size (Sivasubramani et al., VLSI Symposium 2007). Measured with Y alone, in other stacks: −0.14 V for 0.1 nm of its oxide, and −0.22 V for 0.7 nm (Zheng et al., IEEE Transactions on Electron Devices, 2022).", "limits": "There is no silicon channel, gate metal or fixed charge, and the layer was put at the interface by hand. The potentials have no explicit long-range electrostatics. PET-MAD's energies favour large dipoles more than r²SCAN's do, so it probably exaggerates differences between layers. The slab's free faces can set its gap. The melt's height is fixed by an assumed volume for each oxide, which the added thickness mostly repeats.", "note": "This is one small glass. Its step scatters from glass to glass by 0.6 to 1.2 V, depending on the layer, so only the mean of many is a prediction. A state's shares are as the DFT code divides it among the atoms, and another division would give other shares.", "zero_of_the_shifts": "The blank only adds HfO₂ to HfO₂, which should shift nothing, yet its vacuum step lies 0.26 ± 0.05 V from that of the stack with no layer, for an unknown cause. So the zero of these shifts is unsure by about that much, and those from the blank were mostly more negative than the measured ones.", "threshold_shift_of_all_cells_V": {"mean": -1.021, "standard_error": 0.069, "cells": 126, "mean_from_the_stack_with_no_layer": -0.76}, "r2SCAN": {"vacuum_step_hafnia_less_silica_eV": -1.482, "slab_gap_eV": 3.842, "highest_filled_state_shares": {"O": 0.96, "Si": 0.02, "Hf": 0.0, "Sr": 0.01, "Y": 0.01}, "lowest_empty_state_shares": {"O": 0.38, "Si": 0.0, "Hf": 0.62, "Sr": 0.0, "Y": 0.0}, "threshold_shift_V": -0.195, "largest_force_left_eV_per_angstrom": 0.115, "dopants": {"Sr": {"effective_coordination_number": 5.43, "oxygen_bond_angstrom": 2.513, "share_of_its_oxygens_on_Si": 0.44, "share_of_its_oxygens_on_Hf": 0.56}, "Y": {"effective_coordination_number": 4.94, "oxygen_bond_angstrom": 2.22, "share_of_its_oxygens_on_Si": 0.4, "share_of_its_oxygens_on_Hf": 0.6}}, "Si_O_Si_bridges": 43, "oxygens_on_one_Si": 10, "O_O_bonds": 0}, "structure_from_the_learned_potentials": {"cell_angstrom": [10.5, 10.5, 29.0], "elements": "O O O O Si O O Si Si Si O O Si O O O O Si Si O O O O O Si Si O Si O O O O O Si Si Si O Si Si Si Si O O O O O O Si O O O O O O O O O O Si Si Si O O Si O O Si O O O Si O O O Hf O O Hf O O O Hf O O Hf O Hf Hf O O O O Hf Hf Hf O O O Hf Hf O O O O O O O Hf Hf Hf Hf O O Hf Hf O O O O Hf O O Hf Hf O Hf O Hf O O O Hf O O O O O O Hf O O O O O Sr O Sr O O O Y Sr Y O Sr O O O Sr O Sr", "tags": "01001011111001110110111010011010100000000111001001101010000100000110111021211212122221222112111221122222221111111222111112112112121212122222121111111111111111111", "positions_angstrom": [[6.782, 2.084, 7.384], [8.565, 8.949, 10.746], [2.41, 1.189, 8.182], [6.141, 0.869, 5.145], [1.315, 4.694, 12.186], [6.708, 7.78, 6.413], [5.784, 5.417, 11.886], [9.176, 2.494, 10.968], [10.306, 5.154, 9.687], [5.49, 6.673, 10.916], [1.906, 3.14, 12.231], [4.824, 8.987, 5.266], [7.979, 6.825, 6.831], [5.287, 2.18, 12.0], [2.369, 5.637, 12.962], [1.158, 5.107, 10.571], [10.348, 5.186, 8.066], [2.383, 0.477, 9.658], [8.368, 7.612, 9.791], [9.706, 1.882, 7.787], [1.307, 0.996, 10.742], [6.919, 7.082, 10.233], [9.439, 6.447, 10.27], [5.014, 4.557, 7.582], [6.802, 2.059, 12.611], [10.426, 5.354, 6.451], [1.465, 5.712, 5.999], [1.141, 1.69, 12.247], [2.124, 9.42, 9.236], [2.702, 5.34, 8.277], [10.071, 2.159, 12.255], [10.083, 3.88, 5.894], [9.503, 3.796, 10.079], [9.359, 0.531, 8.621], [7.016, 2.098, 5.772], [4.957, 0.007, 5.873], [5.346, 5.989, 5.323], [6.513, 0.741, 8.241], [1.21, 9.049, 7.905], [5.143, 7.518, 5.933], [9.977, 2.309, 6.24], [4.615, 6.199, 9.65], [7.216, 0.46, 12.489], [7.749, 2.937, 11.63], [9.336, 6.486, 5.956], [7.905, 10.429, 8.26], [3.771, 0.839, 10.404], [2.366, 6.455, 7.15], [0.948, 1.643, 5.906], [4.709, 7.752, 11.789], [6.08, 1.374, 9.662], [7.331, 5.355, 7.02], [10.023, 8.085, 14.99], [8.602, 1.874, 5.432], [4.246, 3.488, 9.799], [1.222, 7.476, 7.695], [6.362, 3.542, 5.371], [3.753, 7.246, 6.796], [2.174, 0.802, 6.586], [6.279, 4.115, 15.031], [5.979, 4.816, 6.301], [10.334, 9.829, 8.18], [5.356, 10.391, 7.47], [4.13, 4.898, 8.898], [1.809, 9.721, 6.557], [6.733, 3.87, 16.574], [4.821, 2.085, 10.422], [3.577, 0.885, 5.765], [9.154, 1.129, 10.106], [4.705, 4.25, 14.842], [8.259, 9.546, 12.332], [8.545, 7.534, 8.151], [7.658, 5.548, 22.029], [7.827, 9.337, 17.832], [2.406, 6.667, 22.326], [4.396, 7.044, 18.035], [9.403, 1.532, 20.2], [9.408, 1.416, 22.327], [6.898, 2.743, 14.113], [7.656, 8.074, 21.837], [9.244, 9.352, 19.908], [4.156, 4.083, 23.426], [4.148, 2.827, 21.842], [5.906, 8.04, 23.788], [2.406, 1.418, 22.327], [5.941, 6.863, 20.167], [5.908, 6.666, 22.32], [4.156, 9.332, 23.423], [2.409, 5.233, 23.855], [0.812, 9.848, 18.612], [9.036, 3.959, 19.302], [0.653, 8.073, 21.839], [7.679, 8.086, 19.558], [0.306, 9.835, 14.708], [4.304, 2.778, 19.613], [5.91, 5.232, 23.849], [0.654, 2.824, 21.844], [3.823, 9.528, 18.317], [5.886, 0.08, 18.009], [5.907, 1.416, 22.325], [9.407, 2.788, 23.797], [2.404, 8.04, 23.795], [5.906, 10.48, 23.852], [2.408, 10.482, 23.853], [4.156, 0.301, 22.033], [7.656, 2.824, 21.841], [7.762, 6.6, 18.059], [0.475, 8.271, 19.735], [7.59, 2.609, 19.742], [0.476, 2.878, 19.65], [4.392, 8.19, 19.72], [6.988, 5.498, 14.534], [9.827, 0.269, 16.157], [0.656, 9.329, 23.424], [7.657, 9.328, 23.422], [9.407, 10.479, 23.854], [6.098, 3.939, 19.609], [9.619, 9.967, 13.032], [2.454, 7.213, 20.018], [9.446, 0.168, 18.263], [4.637, 7.751, 14.748], [7.657, 0.299, 22.035], [2.441, 5.977, 18.27], [9.602, 5.607, 18.274], [9.406, 8.037, 23.792], [3.72, 8.385, 16.357], [1.009, 4.66, 18.923], [7.658, 4.082, 23.422], [5.885, 1.503, 20.254], [9.406, 5.231, 23.851], [2.569, 6.601, 16.409], [0.657, 4.08, 23.428], [2.367, 2.034, 20.003], [5.906, 2.791, 23.793], [4.572, 1.658, 18.005], [0.657, 0.297, 22.034], [0.659, 5.546, 22.035], [2.405, 2.791, 23.799], [9.409, 6.665, 22.322], [4.148, 8.076, 21.839], [2.218, 9.501, 15.658], [4.156, 5.55, 22.034], [7.649, 1.421, 18.081], [0.157, 1.954, 17.956], [5.05, 9.558, 13.16], [7.371, 8.46, 13.119], [7.617, 7.952, 15.593], [5.462, 9.704, 16.298], [9.406, 6.842, 20.179], [6.036, 9.374, 19.67], [4.414, 5.953, 13.535], [8.916, 2.71, 16.104], [5.866, 5.33, 18.061], [10.395, 4.892, 12.927], [0.709, 6.088, 14.93], [0.546, 7.067, 18.139], [3.742, 4.452, 18.579], [9.78, 4.906, 16.498], [2.312, 0.799, 17.43], [1.473, 0.741, 13.491], [8.146, 5.613, 12.45]]}, "structure_after_r2SCAN": {"cell_angstrom": [10.5, 10.5, 29.0], "elements": "O O O O Si O O Si Si Si O O Si O O O O Si Si O O O O O Si Si O Si O O O O O Si Si Si O Si Si Si Si O O O O O O Si O O O O O O O O O O Si Si Si O O Si O O Si O O O Si O O O Hf O O Hf O O O Hf O O Hf O Hf Hf O O O O Hf Hf Hf O O O Hf Hf O O O O O O O Hf Hf Hf Hf O O Hf Hf O O O O Hf O O Hf Hf O Hf O Hf O O O Hf O O O O O O Hf O O O O O Sr O Sr O O O Y Sr Y O Sr O O O Sr O Sr", "tags": "01001011111001110110111010011010100000000111001001101010000100000110111021211212122221222112111221122222221111111222111112112112121212122222121111111111111111111", "positions_angstrom": [[6.782, 2.084, 7.384], [8.604, 8.916, 10.598], [2.41, 1.189, 8.182], [6.141, 0.869, 5.145], [1.48, 4.541, 12.033], [6.708, 7.78, 6.413], [5.862, 5.214, 11.826], [9.251, 2.457, 10.975], [10.398, 5.115, 9.672], [5.574, 6.528, 10.936], [2.023, 2.975, 12.074], [4.824, 8.987, 5.266], [7.979, 6.825, 6.831], [5.335, 2.126, 11.973], [2.572, 5.409, 12.832], [1.31, 5.001, 10.444], [10.348, 5.186, 8.066], [2.406, 0.434, 9.628], [8.432, 7.524, 9.772], [9.706, 1.882, 7.787], [1.282, 0.858, 10.698], [7.045, 6.892, 10.28], [9.584, 6.436, 10.246], [5.014, 4.557, 7.582], [6.862, 1.885, 12.492], [10.426, 5.354, 6.451], [1.465, 5.712, 5.999], [1.199, 1.568, 12.185], [2.175, 9.381, 9.201], [2.702, 5.34, 8.277], [10.14, 2.09, 12.269], [10.083, 3.88, 5.894], [9.567, 3.782, 10.115], [9.359, 0.531, 8.621], [7.016, 2.098, 5.772], [4.957, 0.007, 5.873], [5.346, 5.989, 5.323], [6.513, 0.741, 8.241], [1.21, 9.049, 7.905], [5.143, 7.518, 5.933], [9.977, 2.309, 6.24], [4.674, 6.177, 9.642], [7.28, 0.309, 12.308], [7.806, 2.854, 11.601], [9.336, 6.486, 5.956], [7.905, 10.429, 8.26], [3.766, 0.837, 10.391], [2.366, 6.455, 7.15], [0.948, 1.643, 5.906], [4.826, 7.593, 11.831], [6.076, 1.376, 9.652], [7.331, 5.355, 7.02], [10.125, 7.751, 14.525], [8.602, 1.874, 5.432], [4.235, 3.481, 9.796], [1.222, 7.476, 7.695], [6.362, 3.542, 5.371], [3.753, 7.246, 6.796], [2.174, 0.802, 6.586], [6.59, 3.751, 14.981], [5.979, 4.816, 6.301], [10.334, 9.829, 8.18], [5.356, 10.391, 7.47], [4.13, 4.898, 8.898], [1.809, 9.721, 6.557], [7.217, 3.462, 16.447], [4.813, 2.078, 10.41], [3.577, 0.885, 5.765], [9.194, 1.108, 10.109], [5.003, 3.955, 15.027], [8.351, 9.446, 12.175], [8.545, 7.534, 8.151], [7.914, 5.027, 21.552], [8.062, 8.919, 17.445], [2.662, 6.146, 21.849], [4.632, 6.615, 17.633], [9.649, 1.045, 19.725], [9.664, 0.895, 21.85], [7.032, 2.382, 14.042], [7.912, 7.554, 21.36], [9.524, 8.862, 19.485], [4.412, 3.563, 22.949], [4.404, 2.306, 21.366], [6.162, 7.519, 23.312], [2.662, 0.898, 21.85], [6.192, 6.38, 19.706], [6.164, 6.145, 21.844], [4.411, 8.812, 22.947], [2.665, 4.712, 23.379], [1.076, 9.383, 18.174], [9.335, 3.518, 18.962], [0.909, 7.553, 21.363], [7.941, 7.631, 19.125], [0.5, 9.46, 14.35], [4.551, 2.324, 19.173], [6.165, 4.711, 23.372], [0.91, 2.304, 21.368], [4.009, 9.086, 17.934], [6.174, -0.281, 17.652], [6.163, 0.895, 21.849], [9.663, 2.268, 23.32], [2.66, 7.52, 23.318], [6.162, 9.959, 23.375], [2.663, 9.961, 23.376], [4.412, -0.22, 21.557], [7.912, 2.303, 21.365], [8.036, 6.171, 17.633], [0.746, 7.776, 19.256], [7.843, 2.201, 19.262], [0.742, 2.425, 19.207], [4.639, 7.749, 19.295], [7.238, 5.117, 14.395], [10.07, -0.188, 15.826], [0.912, 8.808, 22.948], [7.913, 8.808, 22.946], [9.663, 9.958, 23.377], [6.326, 3.487, 19.261], [9.747, 9.883, 12.796], [2.693, 6.711, 19.564], [9.705, -0.273, 17.897], [5.132, 7.327, 14.658], [7.913, -0.222, 21.558], [2.705, 5.495, 17.821], [9.844, 5.12, 17.846], [9.662, 7.516, 23.315], [3.962, 7.975, 16.064], [1.28, 4.196, 18.478], [7.914, 3.561, 22.945], [6.155, 0.999, 19.749], [9.661, 4.71, 23.374], [2.905, 6.143, 15.955], [0.913, 3.56, 22.952], [2.625, 1.548, 19.545], [6.161, 2.271, 23.317], [4.804, 1.252, 17.554], [0.913, -0.223, 21.557], [0.914, 5.025, 21.559], [2.661, 2.27, 23.322], [9.664, 6.144, 21.846], [4.404, 7.555, 21.363], [2.472, 9.009, 15.185], [4.412, 5.029, 21.558], [7.914, 0.986, 17.632], [0.433, 1.514, 17.52], [5.245, 9.344, 13.231], [7.526, 8.326, 12.966], [7.764, 7.593, 15.311], [5.64, 9.464, 15.917], [9.683, 6.358, 19.716], [6.281, 8.896, 19.241], [4.59, 5.556, 13.577], [9.3, 2.227, 15.579], [6.11, 4.927, 17.733], [10.548, 4.75, 12.73], [0.886, 5.847, 14.713], [0.796, 6.59, 17.631], [4.002, 4.018, 18.203], [10.101, 4.39, 16.104], [2.564, 0.389, 16.954], [1.573, 0.641, 13.428], [8.284, 5.479, 12.31]]}, "run_times": ["melt and quench of 2 cells with the learned potential PET-MAD, 64 runs (161 atoms): 2,506 to 7,075 s each on 4 vCPUs (AMD EPYC, Intel Xeon).", "r²SCAN relaxation, 128 runs (161 atoms): 135 to 1,122 s each on 16 vCPUs (AMD EPYC, Intel Xeon).", "HSE06 single point, 4 runs (161 atoms): 545 to 1,214 s each on 16 vCPUs (AMD EPYC, Intel Xeon)."]}